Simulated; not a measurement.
{"formula": "La2Pd21Si6", "space_group": "Fm-3m", "property": "plasma frequency and Fermi velocity", "method": {"name": "r²SCAN", "program": "The DFT code and BoltzTraP2 26.3.1", "known_error": "In our tests on 28 metals, its plasma frequencies missed the measured ones by 13% in the median and were mostly too high, most of all in the magnets Fe and FeSn, at 1.7 and 2.6 times the measured."}, "notes": ["BoltzTraP2 interpolated the bands from 2024 irreducible k-points. The sums over the Fermi surface are at 300 K, without spin–orbit coupling. The plasma frequency is Drude's, unscreened. All electrons are taken to have one mean free path λ, which isn't calculated. Correlations that make electrons heavier are left out."], "values": {"plasma_frequency_eV": 2.7, "rms_fermi_velocity_1e5_m_per_s": 3.08, "resistivity_times_mean_free_path_1e-16_ohm_m2": 25.2}, "structure": {"cell": {"a": 12.23}, "sites": [["La", "8c", 0.25, 0.25, 0.25], ["Pd", "4a", 0, 0, 0], ["Pd", "32f", 0.3858, 0.3858, 0.3858], ["Pd", "48h", 0, 0.1724, 0.1724], ["Si", "24e", 0.2632, 0, 0]], "relaxed_in": "r²SCAN", "starting_structure": "a calculated one from the Alexandria database"}, "ground_state": {"method": "r²SCAN", "program": "dft", "energy_above_hull_meV_per_atom": 0, "magnetic_order": "none"}, "notes_on_the_results": {"notes": ["On their own k-mesh, these sums have 0.46 states per eV and atom at the Fermi level."]}, "run_times": {"this_property": ["r²SCAN single point with band energies, 18 runs (29 atoms, 5×5×5 k-mesh): from 19 s (bands at 29 k-points) to 5.7 min (bands at 320 k-points) on 16 vCPUs, summing to 45 min.", "BoltzTraP2, band interpolation and Boltzmann transport, 7 runs (29 atoms, 7 bands): from 2 s (16 irreducible k-points) to 65 s (2,024 irreducible k-points) on 4 vCPUs (Intel Xeon), summing to 94 s.", "Together these used 12 vCPU-hours."]}}